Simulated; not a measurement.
{"formula": "Yb2Au3Sn2", "space_group": "R-3m", "property": "orbital make-up of the electronic states", "method": {"name": "r²SCAN, with Löwdin's projections of the states", "program": "our DFT code", "known_error": "In our tests on 61 crystals, our DFT code and VASP agreed within 0.05 eV on a centre and 1 point on a share nine times in ten, but another choice of orbitals often changes a share by 10 to 60% of itself, and typically moves a centre by 0.1 eV, or by 0.3 for an early metal's d and 0.7 for a metal's p."}, "notes": ["Our DFT code projects the states on free atoms' orbitals, made orthogonal by Löwdin's method, and our own script averages over energy, so counts and shares are approximate.", "A shell's centre is the mean energy of the middle 80% of its filled states, over all its element's atoms, and its marks are the means around their 10% and 90% points. Its count includes its share of the bonds, so a formally empty shell has one too.", "Energies are from the Fermi level, and states are counted down to −12 eV, or −17 for Yb 5d, Sn 5s and Sn 5p. A shell may have gaps between its marks, so its centre is a mean and needn't be a level. Weight in a distant band can pull a mark far out, and the centre too.", "Densities of states are of both spins, and are converged to about 5%, except beside narrow peaks and in dips. Those at the Fermi level are averaged over about 0.1 eV, so beside a steep edge they take in its tail.", "The rest of the states lies in shells that aren't named, such as most elements' outer s, or in no orbital, as between the atoms. Most metals' empty p shells aren't projected on, so their neighbours' counts and shares take in part of that weight.", "The d shell of Yb is wide enough to take in part of the neighbours' states, so its weight in the filled states and at the Fermi level can be too high.", "These states are calculated without spin–orbit coupling, which would split Au 5d, Sn 5p and Yb 4f.", "The remaining notes are on the crystal's structure and ground state.", "r²SCAN binds trivalent Yb too weakly, by about 0.6 eV for each Yb atom beyond its usual error, and divalent YbCl₂ by 0.4, in our tests against measurement. It also puts Yb's filled 4f levels too high, which narrows the gap of a compound of divalent Yb or closes it."], "caution": "The crystal's structure or ground state is in some doubt; see the notes after the results.", "structure": {"cell": {"a": 4.784, "c": 47.297}, "sites": [["Yb", "3a", 0, 0, 0], ["Yb", "3b", 0, 0, 0.5], ["Yb", "6c", 0, 0, 0.0776], ["Au", "6c", 0, 0, 0.1431], ["Au", "6c", 0, 0, 0.2986], ["Au", "6c", 0, 0, 0.4344], ["Sn", "6c", 0, 0, 0.2088], ["Sn", "6c", 0, 0, 0.3738]], "relaxed_in": "r²SCAN", "starting_structure": "a measured one from the Crystallography Open Database"}, "values": {"filled_shells": {"Yb 5d": {"electrons_per_atom": 2.0, "centre_eV": -3.82, "lower_mark_eV": -8.5, "upper_mark_eV": -0.5}, "Yb 4f": {"electrons_per_atom": 13.7, "centre_eV": -0.26, "lower_mark_eV": -0.4, "upper_mark_eV": -0.2}, "Au 5d": {"electrons_per_atom": 9.6, "centre_eV": -4.91, "lower_mark_eV": -5.8, "upper_mark_eV": -3.7}, "Sn 5s": {"electrons_per_atom": 1.3, "centre_eV": -7.66, "lower_mark_eV": -9.4, "upper_mark_eV": -2.5}, "Sn 5p": {"electrons_per_atom": 2.9, "centre_eV": -3.05, "lower_mark_eV": -6.1, "upper_mark_eV": -0.6}}, "states_at_the_fermi_level_per_eV_per_atom": 0.6, "mean_states_per_eV_per_atom_in_ranges_from_the_fermi_level": {"−1.5 to 0 eV": 2.99, "−0.3 to 0 eV": 9.8, "0 to 0.3 eV": 0.36, "0 to 1.5 eV": 0.34}, "shares_at_the_fermi_level_percent": {"Yb 4f": 62, "Sn 5p": 14, "Yb 5d": 13, "Au 5d": 5, "Sn 5s": 1, "the rest": 4}, "states_at_the_fermi_level_per_eV_per_atom_of_its_element": {"Yb 5d": 0.28, "Yb 4f": 1.31, "Au 5d": 0.068, "Sn 5s": 0.024, "Sn 5p": 0.3}}, "ground_state": {"method": "r²SCAN", "program": "our DFT code", "energy_above_hull_meV_per_atom": 0, "magnetic_order": "none"}, "notes_on_the_results": {"notes": ["Within 1.5 eV of the Fermi level the density of states, per eV and atom and averaged over about 0.1 eV, is highest (17.17) at −0.25 eV. It stays above half of that from −0.38 to −0.18 eV. Within 1.5 eV of the Fermi level it is lowest (0.28) at +1.40 eV.", "The remaining notes are on the crystal's structure and ground state.", "Spin–orbit coupling takes the ground state's density of states at the Fermi level from 0.60 to 2.70 per eV per atom. So large a change may come from a sharp peak, and is then unreliable."]}, "run_times": {"this_property": ["Our DFT code, r²SCAN single point with density of states (14 atoms, 9×9×9 k-mesh, 16×16×16 k-mesh for the density of states): 2.7 min on 16 vCPUs (AMD EPYC)."]}}